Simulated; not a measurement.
{"formula": "SrYAuSe3", "space_group": "Cmcm", "property": "refractive index and optical absorption", "method": {"name": "r²SCAN+rVV10 by independent particles, moved to HSE06's gap, without excitons, local fields, phonons or spin–orbit coupling", "program": "dft", "known_error": "In our tests on 54 crystals with direct gaps over 1.2 eV, it missed the refractive index measured below the gap by 3% on average, while Abbe numbers were about a quarter too high, and absorption near the edge was often only half the measured."}, "notes": ["If p, d or f levels of Au form a band edge, spin–orbit coupling mixes them, which can shrink the spread between polarisations.", "The onsets share the error of HSE06's gap. In our tests on 150 semiconductors to which it gave 1 to 4 eV, HSE06 missed the measured gap by 0.3 eV on average, and was up to about 1 eV too narrow in ionic ones.", "The remaining notes are on the crystal's structure and ground state.", "The gap in r²SCAN+rVV10 is typically 20 to 30% too narrow, by our tests."], "caution": "Some of these results are doubtful; see the notes after them.", "values": {"refractive_index_at_long_wavelengths": 2.72, "electronic_permittivity": 7.4, "refractive_index_at_589_nm": 3.05, "refractive_index_at_589_nm_by_polarisation": {"along a": 3.08, "along b": 2.99, "along c": 3.09}, "birefringence_at_long_wavelengths": 0.038, "birefringence_at_589_nm": 0.102, "abbe_number": null, "onset_of_direct_absorption_at_1_per_μm_eV": 2.16, "onset_above_band_gap_eV": 0.14, "onset_of_direct_absorption_at_10_per_μm_eV": 3.15, "direct_absorption_at_589_nm_per_μm": 0.62, "efficiency_of_an_ideal_solar_cell_0.5_μm_thick_by_direct_absorption_percent": 18.5}, "structure": {"cell": {"a": 4.124, "b": 13.713, "c": 10.616}, "sites": [["Sr", "4c", 0, 0.2426, 0.25], ["Y", "4a", 0, 0, 0], ["Au", "4c", 0, 0.5334, 0.25], ["Se", "4c", 0, 0.9109, 0.25], ["Se", "8f", 0, 0.3566, 0.5533]], "relaxed_in": "r²SCAN+rVV10", "starting_structure": "a calculated one from the Alexandria database"}, "ground_state": {"method": "r²SCAN+rVV10", "program": "dft", "energy_above_hull_meV_per_atom": 50, "magnetic_order": "none"}, "notes_on_the_results": {"notes": ["Every transition is moved up by 0.48 eV, which makes the least direct gap 2.02 eV, as in HSE06. That is also its band gap.", "The transition across r²SCAN+rVV10's least direct gap, at Γ, is allowed: its Kane energy 2|p|²/m is 1.49 eV, as a mean over polarisations (4.5 along a, 0.00 along b and 0.00 along c). Another strong transition lies only 0.08 eV higher, and isn't counted.", "Some polarisation reaches 1 per μm at 2.06 eV, and at 2.40 eV all of them do, a spread of 0.34 eV. By axis, it is first reached at 2.06 eV along a, 2.40 eV along b and 2.15 eV along c.", "Up to 9 eV, the mean ε₂, smoothed by 0.1 eV, has a peak of 13 at 4.1 eV.", "Light of 589 nm lies above the direct gap, so the index there is the real part of a complex one, which we haven't tested and which can change fast with the wavelength. The mean index rises by 0.2317 from 656 to 486 nm, for an Abbe number of 8.9, which doesn't count, since the crystal absorbs at or near those wavelengths.", "Sunlight (AM1.5G) offers 14.1 mA/cm² above the band gap of 2.02 eV, of which a film 500 nm thick on a mirror, with no reflection at its front, absorbs 11.7. With only the radiative loss of a perfect absorber with that gap, a film's efficiency would be 18.5%.", "Spin–orbit coupling, which is left out, narrows the least direct gap by 0.09 eV, and may move the onsets by as much."]}, "run_times": {"this_property": ["HSE06 single point with band energies (12 atoms, 48 k-points, bands at 1 k-point): 33 s on 16 vCPUs (AMD EPYC).", "r²SCAN+rVV10 single point with independent-particle optics (12 atoms, 81 k-points, 163 bands, k·p interpolation between the k-points): 81 s on 4 vCPUs (AMD EPYC).", "r²SCAN+rVV10 single point with independent-particle optics (12 atoms, 81 k-points, 1 k-point for the optics, 42 empty bands): 33 s on 4 vCPUs (AMD EPYC).", "Together these used 16 vCPU-minutes."]}}